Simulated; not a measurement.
{"formula": "CaPd3In2", "space_group": "P6_3/mmc", "property": "phonon spectrum", "method": {"name": "harmonic phonons by finite displacements in r²SCAN", "program": "The DFT code for the forces and phonopy 4.13 for the interpolation, with our own scripts for the force constants and sums", "known_error": "In our tests on crystals that r²SCAN makes metals without moments, the entropy at 298 K was typically 2% from the measured one and at worst 13% too low (13 crystals), the highest optical frequency at Γ, without any longitudinal shift, typically 4% and at worst 14% (14), and the zone's boundary wasn't tested."}, "notes": ["The force constants are from frozen waves at 4 distinct wavevectors, on a superlattice that is at least 9 Å across.", "The electrons are smeared by 0.15 eV, which weakens any anomaly that comes from the Fermi surface.", "On a superlattice under 10 Å across the displacements may be off by 5% or more, since it has few of the long waves on which they rest.", "The sums over the modes are given whether or not the crystal survives to each temperature, and leave out anharmonicity, thermal expansion and the electrons' part.", "The k-points can move a metal's low modes far: in our tests a denser mesh raised one by half in one metal, and made a large imaginary one real in another.", "An instability that the Fermi surface causes between the calculated wavevectors could be missed, as could a weak one to a uniform strain.", "The Debye temperature is that of a Debye spectrum with the same mean frequency, and can lie far from the usual one, which rests on the sound waves.", "The dispersion's lines are in the reciprocal axes of the conventional cell, and run from Γ up to the wave that doubles the primitive cell. A point with * is interpolated, which is least sure for the lowest branches, and can make a real mode imaginary. On a superlattice under 10 Å across, a low mode with * can be off by half or more, as one was in our test of HfVGe."], "caution": "The crystal's structure or ground state is in some doubt; see the notes after the results.", "values": {"has_imaginary_modes": false, "highest_frequency_cm-1": 206, "optical_frequencies_at_gamma_cm-1": [48, 48, 53, 53, 63, 76, 76, 80, 90, 94, 98, 112, 112, 113, 113, 133, 137, 139, 144, 165, 165, 165, 165, 170, 170, 171, 171, 174, 174, 175, 175, 194, 197], "frequencies_at_zone_boundary_cm-1": {"A": [27, 27, 27, 27, 43, 43, 68, 68, 68, 68, 87, 87, 98, 98, 113, 113, 113, 113, 137, 137, 139, 139, 165, 165, 165, 165, 171, 171, 171, 171, 174, 174, 174, 174, 195, 195], "M": [43, 64, 65, 68, 69, 71, 72, 73, 82, 85, 97, 101, 104, 104, 109, 110, 110, 120, 129, 132, 134, 137, 142, 152, 154, 155, 160, 160, 163, 180, 184, 185, 188, 193, 195, 200], "L": [50, 50, 68, 68, 69, 69, 72, 72, 84, 84, 99, 99, 105, 105, 109, 109, 114, 114, 130, 130, 138, 138, 146, 146, 151, 151, 163, 163, 171, 171, 185, 185, 190, 190, 198, 198]}, "dispersion_cm-1": {"(ζ, 0, 0)": {"ζ = 0": [0, 0, 0, 48, 48, 53, 53, 63, 76, 76, 80, 90, 94, 98, 112, 112, 113, 113, 133, 137, 139, 144, 165, 165, 165, 165, 170, 170, 171, 171, 174, 174, 175, 175, 194, 197], "ζ = 1/4*": [39, 42, 47, 54, 65, 70, 76, 78, 79, 82, 85, 88, 97, 102, 107, 109, 111, 112, 129, 135, 138, 139, 149, 153, 157, 159, 163, 165, 168, 176, 182, 183, 187, 188, 193, 197], "ζ = 1/2": [43, 64, 65, 68, 69, 71, 72, 73, 82, 85, 97, 101, 104, 104, 109, 110, 110, 120, 129, 132, 134, 137, 142, 152, 154, 155, 160, 160, 163, 180, 184, 185, 188, 193, 195, 200]}, "(ζ, ζ, 0)": {"ζ = 0": [0, 0, 0, 48, 48, 53, 53, 63, 76, 76, 80, 90, 94, 98, 112, 112, 113, 113, 133, 137, 139, 144, 165, 165, 165, 165, 170, 170, 171, 171, 174, 174, 175, 175, 194, 197], "ζ = 1/3*": [54, 54, 65, 65, 71, 74, 85, 85, 89, 90, 96, 96, 97, 97, 111, 111, 118, 118, 120, 120, 134, 134, 149, 156, 158, 158, 163, 163, 167, 177, 182, 182, 185, 185, 198, 206], "ζ = 1/2": [43, 64, 65, 68, 69, 71, 72, 73, 82, 85, 97, 101, 104, 104, 109, 110, 110, 120, 129, 132, 134, 137, 142, 152, 154, 155, 160, 160, 163, 180, 184, 185, 188, 193, 195, 200]}, "(0, 0, ζ)": {"ζ = 0": [0, 0, 0, 48, 48, 53, 53, 63, 76, 76, 80, 90, 94, 98, 112, 112, 113, 113, 133, 137, 139, 144, 165, 165, 165, 165, 170, 170, 171, 171, 174, 174, 175, 175, 194, 197], "ζ = 1/4*": [13, 13, 23, 39, 39, 57, 60, 60, 74, 74, 83, 90, 95, 98, 112, 112, 113, 113, 135, 137, 138, 143, 165, 165, 165, 165, 171, 171, 171, 171, 174, 174, 175, 175, 194, 196], "ζ = 1/2": [27, 27, 27, 27, 43, 43, 68, 68, 68, 68, 87, 87, 98, 98, 113, 113, 113, 113, 137, 137, 139, 139, 165, 165, 165, 165, 171, 171, 171, 171, 174, 174, 174, 174, 195, 195]}}, "density_of_states": {"bin_width_cm-1": 20, "percent_of_modes": [0, 1, 7, 14, 12, 15, 11, 11, 12, 15, 1]}, "mean_frequency_cm-1": 123, "mean_frequency_by_element_cm-1": {"Ca": 172, "Pd": 109, "In": 121}, "debye_temperature_of_the_mean_frequency_K": 237, "widest_gap_cm-1": 0, "zero_point_energy_meV_per_atom": 23.0, "vibrational_free_energy_meV_per_atom": {"50 K": 22, "100 K": 16, "200 K": -9, "298 K": -45, "600 K": -201, "1000 K": -468}, "vibrational_entropy_J_per_K_mol_atoms": {"50 K": 5.6, "100 K": 16.0, "200 K": 30.9, "298 K": 40.4, "600 K": 57.5, "1000 K": 70.2}, "isochoric_heat_capacity_J_per_K_mol_atoms": {"50 K": 10.6, "100 K": 19.0, "200 K": 23.2, "298 K": 24.1, "600 K": 24.7, "1000 K": 24.9}, "isochoric_specific_heat_at_298_K_J_per_g_K": 0.246, "mean_on_site_force_constant_N_per_m": {"Ca": 72, "Pd": 83, "In": 115}, "rms_displacement_along_one_axis_at_298_K_Å": {"Ca": 0.097, "Pd": 0.098, "In": 0.093}, "rms_displacement_along_one_axis_at_0_K_Å": {"Ca": 0.052, "Pd": 0.041, "In": 0.039}, "rms_displacement_by_axis_at_298_K_Å": {"Ca": {"c": 0.091, "perpendicular to c": 0.1}, "Pd": {"c": 0.11, "perpendicular to c": 0.092}, "In": {"c": 0.107, "perpendicular to c": 0.085}}}, "structure": {"cell": {"a": 4.588, "c": 12.754}, "sites": [["Ca", "2b", 0, 0, 0.25], ["Pd", "2a", 0, 0, 0], ["Pd", "4f", "1/3", "2/3", 0.1308], ["In", "4f", "1/3", "2/3", 0.5844]], "relaxed_in": "r²SCAN", "starting_structure": "a calculated one from the Open Quantum Materials Database"}, "ground_state": {"method": "r²SCAN", "program": "dft", "energy_above_hull_meV_per_atom": 15, "magnetic_order": "none"}, "notes_on_the_results": {"notes": ["The zone's boundary is listed only where a wave doubles the cell. The softest mode there has 55% of its kinetic energy on Pd and 39% on In, and moves the atoms mostly perpendicular to c.", "The spectrum has no gap wider than 6 cm⁻¹.", "The remaining notes are on the crystal's structure and ground state.", "The crystal lies 15 meV per atom above another structure of this formula, one from our own calculations in space group P6mm."]}, "run_times": {"this_property": ["r²SCAN single point (12 atoms, 400 k-points): 11 s on 4 vCPUs (AMD EPYC).", "r²SCAN single point, 24 runs: from 31 s (12 atoms, 400 k-points) to 4.6 min (24 atoms, 200 k-points) on 16 vCPUs, summing to 42 min.", "phonopy, phonon spectrum and thermal properties from given force constants (12 atoms): 2 s on 4 vCPUs (AMD EPYC).", "phonopy, phonon density of states from given force constants (12 atoms): 1 s on 4 vCPUs (AMD EPYC).", "phonopy, phonon dispersion from given force constants (12 atoms): 1 s on 4 vCPUs (AMD EPYC).", "Together these used 11 vCPU-hours."]}}